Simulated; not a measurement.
{"formula": "CuInS2", "space_group": "P-4m2", "property": "orbital make-up of the electronic states", "method": {"name": "r²SCAN, with Löwdin's projections of the states", "program": "our DFT code", "known_error": "In our tests on 61 crystals, our DFT code and VASP agreed within 0.05 eV on a centre and 1 point on a share nine times in ten, but another choice of orbitals often changes a share by 10 to 60% of itself, and typically moves a centre by 0.1 eV, or by 0.3 for an early metal's d and 0.7 for a metal's p."}, "notes": ["Our DFT code projects the states on free atoms' orbitals, made orthogonal by Löwdin's method, and our own script averages over energy, so counts and shares are approximate.", "A shell's centre is the mean energy of the middle 80% of its filled states, over all its element's atoms, and its marks are the means around their 10% and 90% points. Its count includes its share of the bonds, so a formally empty shell has one too.", "Energies are from the valence-band top, and states are counted down to −12 eV, or −17 for In 5s, In 5p and S 3p. A shell may have gaps between its marks, so its centre is a mean and needn't be a level. Weight in a distant band can pull a mark far out, and the centre too.", "The shares of the highest filled and the lowest empty state are means over any states that are degenerate with them. Those within 0.3 eV can differ, since a flatter band nearby can outweigh that state.", "The rest of the states lies in shells that aren't named, such as most elements' outer s, or in no orbital, as between the atoms. At the lowest empty state it is so large that the named shells are a poor description. Most metals' empty p shells aren't projected on, so their neighbours' counts and shares take in part of that weight.", "These states are calculated without spin–orbit coupling, which would split In 5p.", "The remaining notes are on the crystal's structure and ground state.", "r²SCAN puts Cu's and Ag's filled d levels too high, so such a compound's gap is typically 0.6 to 1.1 eV too narrow, and can close."], "caution": "Some of these results are doubtful; see the notes after them.", "values": {"filled_shells": {"Cu 3d": {"electrons_per_atom": 9.8, "centre_eV": -1.71, "lower_mark_eV": -3.9, "upper_mark_eV": -0.7}, "In 5s": {"electrons_per_atom": 1.0, "centre_eV": -7.21, "lower_mark_eV": -14.0, "upper_mark_eV": -3.1}, "In 5p": {"electrons_per_atom": 1.5, "centre_eV": null, "lower_mark_eV": null, "upper_mark_eV": -2.0}, "S 3p": {"electrons_per_atom": 4.8, "centre_eV": -4.09, "lower_mark_eV": -6.3, "upper_mark_eV": -1.3}}, "shares_within_0.3_eV_of_the_valence_band_top_percent": {"Cu 3d": 54, "S 3p": 42, "In 5p": 1, "the rest": 3}, "shares_within_0.3_eV_of_the_conduction_band_bottom_percent": {"In 5s": 33, "S 3p": 22, "Cu 3d": 6, "In 5p": 1, "the rest": 38}, "shares_of_the_highest_filled_state_percent": {"Cu 3d": 52, "S 3p": 47, "the rest": 2}, "shares_of_the_lowest_empty_state_percent": {"In 5s": 36, "S 3p": 14, "Cu 3d": 3, "the rest": 46}}, "structure": {"cell": {"a": 3.932, "c": 5.489}, "sites": [["Cu", "1a", 0, 0, 0], ["In", "1c", 0.5, 0.5, 0.5], ["S", "2g", 0, 0.5, 0.222]], "relaxed_in": "r²SCAN", "starting_structure": "a calculated one from the Open Quantum Materials Database"}, "ground_state": {"method": "r²SCAN", "program": "our DFT code", "energy_above_hull_meV_per_atom": 0, "magnetic_order": "none"}, "notes_on_the_results": {"notes": ["Part of In 5p lies far down, among the s bands, which pull its lower mark down to −14.0 eV, and can pull its centre too, which comes out at −6.72 eV, so neither is given as a value.", "At the conduction-band bottom the band is so light that few k-points lie near it, so the shares within 0.3 eV of it may be off by 10 points."]}, "run_times": {"this_property": ["Our DFT code, r²SCAN single point with density of states (4 atoms, 384 k-points, 1,960-point k-mesh for the density of states): 15 s on 4 vCPUs (AMD EPYC)."]}}